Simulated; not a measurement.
{"formula": "Sc6SiS4", "space_group": "Cmcm", "property": "electric field gradients and quadrupole couplings", "method": {"name": "r²SCAN", "program": "dft", "known_error": "In our tests on 74 crystals, 83 quadrupole couplings of various elements lay typically 10% from the measured ones, and within 25% four times in five, though small ones can be far off."}, "notes": ["The gradients are for atoms at rest. Vzz is the tensor's principal value of largest size. A coupling is the size of eQVzz/h, for the isotope's tabulated quadrupole moment Q (Stone, IAEA, INDC(NDS)-0833, 2021). A site's number counts its element's sites in the structure's order."], "caution": "Some of these results are doubtful; see the notes after them.", "values": {"sites": {"Sc1": {"Vzz_1e21_V_per_m2": -1.73, "asymmetry": 0.03, "Vzz_axis": "towards a neighbouring S", "isotope": "45Sc", "quadrupole_coupling_size_MHz": 9.2, "highest_NQR_line_MHz": 1.97}, "Sc2": {"Vzz_1e21_V_per_m2": -1.16, "asymmetry": 0.01, "Vzz_axis": "along a", "isotope": "45Sc", "quadrupole_coupling_size_MHz": 6.17, "highest_NQR_line_MHz": 1.32}, "Sc3": {"Vzz_1e21_V_per_m2": 0.53, "asymmetry": 0.51, "Vzz_axis": "towards a neighbouring S", "isotope": "45Sc", "quadrupole_coupling_size_MHz": 2.81, "highest_NQR_line_MHz": 0.586}, "Sc4": {"Vzz_1e21_V_per_m2": -1.53, "asymmetry": 0.12, "Vzz_axis": "at 36° to its shortest bond (to S)", "isotope": "45Sc", "quadrupole_coupling_size_MHz": 8.13, "highest_NQR_line_MHz": 1.74}, "Si": {"Vzz_1e21_V_per_m2": 2.73, "asymmetry": 0.76}, "S1": {"Vzz_1e21_V_per_m2": -1.51, "asymmetry": 0.14, "isotope": "33S", "quadrupole_coupling_size_MHz": 2.53, "highest_NQR_line_MHz": 1.27}, "S2": {"Vzz_1e21_V_per_m2": -0.99, "asymmetry": 0.3, "isotope": "33S", "quadrupole_coupling_size_MHz": 1.66, "highest_NQR_line_MHz": 0.84}}}, "structure": {"cell": {"a": 3.703, "b": 12.047, "c": 18.392}, "sites": [["Sc", "4a", 0, 0, 0], ["Sc", "4c", 0, 0.169, 0.25], ["Sc", "8f", 0, 0.2732, 0.5879], ["Sc", "8f", 0, 0.4501, 0.166], ["Si", "4c", 0, 0.8312, 0.25], ["S", "8f", 0, 0.0884, 0.1253], ["S", "8f", 0, 0.3611, 0.0412]], "relaxed_in": "r²SCAN", "starting_structure": "a calculated one from the Alexandria database"}, "ground_state": {"method": "r²SCAN", "program": "dft", "energy_above_hull_meV_per_atom": 18, "magnetic_order": "none", "kind_of_order_is_decided_in_this_method": false}, "notes_on_the_results": {"notes": ["At Sc3, a coarser mesh of k-points changes the gradient by 13%.", "At Si, S1 and S2, a coarser mesh of k-points may change the gradient by up to a quarter, or by 0.04 × 10²¹ V/m² where it is small.", "The remaining notes are on the crystal's structure and ground state.", "The magnetic order is undecided, since the lowest states are too close to rank with confidence."]}, "run_times": {"this_property": ["r²SCAN single point with electric field gradients, 2 runs (22 atoms): 14 s (216 k-points) and 27 s (576 k-points) on 16 vCPUs (AMD EPYC)."]}}